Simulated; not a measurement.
{"formula": "Ba3Sc2NpO9", "space_group": "P-3m1", "property": "magnetic ground state among collinear orders", "method": {"name": "r²SCAN+U (U = 1 eV on Np)", "program": "dft", "known_error": "Our tests don't give its error for the magnetic order of a compound of Np or Pu, and it can choose the wrong order, or give one to a crystal that really has none."}, "notes": ["The moments are spins alone, and a site's is that within a sphere whose radius is about 0.4 of its atom's shortest bond.", "A label such as O2 counts that element's sites, in the structure's order.", "The values with spin–orbit coupling rest on a further run, with no atom moved and the spins started along c. All the others leave it out. A small change in an actinide's spin doesn't show that the coupling matters little.", "The moments on neptunium are the spins alone, without the orbital moment, which opposes the spin and is usually as large or larger. The real moments on neptunium, and their order, may be quite different, or they may vanish.", "With spin–orbit coupling a gap in r²SCAN+U is usually too narrow, so it needn't be nearer the real one than the gap without."], "caution": "Some of these results are doubtful; see the notes after them.", "values": {"magnetic_order": "ferromagnetic", "kind_of_order_is_decided_in_this_method": false, "net_moment_μB_per_formula_unit": 1.0, "magnetisation_T": 0.052, "site_moments_μB": {"Np": 1.04, "O2": -0.05}, "with_spin_orbit": {"sizes_of_spin_moments_μB": {"Np": 0.96}, "net_spin_moment_μB_per_formula_unit": 0.95}, "without_it_on_the_same_k_points": {"sizes_of_spin_moments_μB": {"Np": 1.04}, "net_spin_moment_μB_per_formula_unit": 1.0}, "list_of_orders": [{"order": "spins opposed in none of the Np–Np pairs at 5.93 Å and all at 7.31 Å", "energy_meV_per_magnetic_atom": -0.1}, {"order": "spins opposed in 2/3 of the Np–Np pairs at 5.93 Å and all at 7.31 Å", "energy_meV_per_magnetic_atom": 0.0}, {"order": "parallel spins", "energy_meV_per_magnetic_atom": 0}, {"order": "spins opposed in 2/3 of the Np–Np pairs at 5.93 Å and none at 7.31 Å", "energy_meV_per_magnetic_atom": 0.2}]}, "structure": {"cell": {"a": 5.929, "c": 7.308}, "sites": [["Ba", "1a", 0, 0, 0], ["Ba", "2d", "1/3", "2/3", 0.3174], ["Sc", "2d", "1/3", "2/3", 0.8489], ["Np", "1b", 0, 0, 0.5], ["O", "3e", 0.5, 0, 0], ["O", "6i", 0.1641, 0.8359, 0.663]], "relaxed_in": "r²SCAN+U (U = 1 eV on Np)", "starting_structure": "a calculated one from the Alexandria database"}, "ground_state": {"method": "r²SCAN+U", "program": "dft", "energy_above_hull_meV_per_atom": 0}, "notes_on_the_results": {"notes": ["By their coarse meshes of k-points, the list's energies can be several meV off.", "The lowest orders that were compared lie within 1 meV per magnetic atom of each other, so in this method the crystal would order only below about 10 K, if at all, unless other pairs of spins couple more strongly.", "The magnetic order is undecided, since the lowest states are too close to rank with confidence. One of them has opposed spins and no net moment, and the values are for another.", "No state is clearly lower than this one, of those found from five collinear starts. The list's distances and energies, per Np, are from rougher runs with fewer k-points, on the structure relaxed from parallel spins. With the full k-points, and relaxed only where that promised a gain, the best other state lies 0.1 meV per Np lower. That is so slight that parallel spins are shown by convention. The list leaves out the state without moments, which lies at +905.", "The electrons with a U may settle in several states, and this is the lowest that a search found in this cell."]}}